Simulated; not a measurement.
{"material": "amorphous Hf₄₆Al₃₅Zr₁₉ oxide", "family": "amorphous high-κ oxides", "design": {"base": "Hf", "second": "Al", "second_percent": 35, "third": "Zr", "third_percent": 19, "fourth": null, "fourth_percent": 0, "nitrogen": 0}, "nominal_atomic_percent": {"Al": 12.39, "Hf": 16.28, "O": 64.6, "Zr": 6.73}, "method": "The learned potential PET-MAD-S 1.6 cooled 6 melts of about 98 atoms (starting temperature 4100 to 4400 K) at 90 to 290 K/ps, with its pressure corrected to DFT's, to 45% of their starting temperature, and then to 300 K in a few ps. r²SCAN+rVV10 then relaxed each glass's atoms and volume at 0 K. Springs kept the hot anions from pairing. So fast a quench leaves more disorder than a real glass has, and the composition may really crystallise or unmix. VASP then calculated the cells in r²SCAN+rVV10 at one k-point, without spin. A cell counts as relaxed if no force is over 0.15 eV/Å. A learned potential proposes how the ions follow a strain or a field, and directions in which it slides are pinned. That can leave one cell's modulus a fifth too high. The moduli are Voigt's averages, an upper bound. Neighbours are counted within 1.32 times the cation's usual distance to its three nearest anions, and their means are over the cations. The mean bond length averages each kind of bond's median. The formation energy is from the elements' crystals and molecules, whose runs had their own cutoff and k-meshes, with no correction. The electrons' responses are plain r²SCAN's. The spectrum is of independent electrons on a finer mesh, with the empty bands raised by HSE06's shift. Tauc's line is fitted where α is 30,000 to 200,000 per cm, and no gap is given where it ends well below the cells' lowest transitions. The index is at 633 nm, from ε∞ in a finite field, with that spectrum's dispersion.", "check_against_measurements": {"summary": "Against measurements on dense films and bulk glasses of oxides and oxynitrides, this method's mean error, and its root-mean-square error in a change, were: density 1% low and 5% (45 cases); Young's modulus 18% low and 21% (29 cases); index 1% high and 3% (34 cases); dielectric constant κ 3% low and 37% (76 cases); Tauc gap 13% low and 23% (31 cases, and 1 with no value). Over amorphous materials of all sorts, they were 1% high and 2% for 50 bond lengths, and 1% high and 13% for 53 coordination numbers. No formation energy or thermal conductivity was compared.", "properties": {"density": {"bar": "met", "least_change_taken_as_resolved": "12%"}, "Young's modulus": {"bar": "missed, with an error in a change of 21% (23% among films), against a bar of 11% and 64% for predicting no change", "least_change_taken_as_resolved": "26%"}, "refractive index": {"bar": "missed, with an error in a change of 4.1% among films, against a bar of 3.5% and 19% for predicting no change", "least_change_taken_as_resolved": "7%"}, "dielectric constant κ": {"bar": "missed, with an error in a change of 37% (45% among films), against a bar of 15% and 90% for predicting no change", "least_change_taken_as_resolved": "57%"}, "Tauc gap": {"bar": "missed, with an error in a change of 23%, against a bar of 9% and 39% for predicting no change", "least_change_taken_as_resolved": "26%"}, "mean bond length": {"bar": "missed, with an error in a change of 2.7% among films, against a bar of 2% and 22% for predicting no change", "least_change_taken_as_resolved": "4%"}, "mean coordination number": {"bar": "missed, with an error in a change of 13% (15% among films), against a bar of 10% and 69% for predicting no change", "least_change_taken_as_resolved": "17%"}}}, "density_g_per_cm3": {"mean": 6.916, "standard_error": 0.065, "cells": 6}, "youngs_modulus_gpa": {"mean": 144.557, "standard_error": 8.949, "cells": 5}, "refractive_index": {"mean": 2.009, "standard_error": 0.012, "cells": 4}, "static_dielectric_constant": {"mean": 17.581, "standard_error": 0.644, "cells": 4}, "tauc_gap_ev": {"mean": 5.36, "standard_error": 0.051, "cells": 4}, "mean_coordination": {"mean": 5.822, "standard_error": 0.053, "cells": 6}, "mean_bond_length_angstrom": {"mean": 2.031, "standard_error": 0.004, "cells": 6}, "formation_energy_ev_per_atom": {"mean": -3.55, "standard_error": 0.006, "cells": 6}, "reuss_lower_bound_on_youngs_modulus_gpa": 125.001, "neighbours": {"Al": {"O": {"number": 4.694, "median_distance_angstrom": 1.807}}, "Hf": {"O": {"number": 6.458, "median_distance_angstrom": 2.113}}, "O": {"Al": {"number": 0.889, "median_distance_angstrom": 1.807}, "Hf": {"number": 1.632, "median_distance_angstrom": 2.113}, "Zr": {"number": 0.666, "median_distance_angstrom": 2.127}}, "Zr": {"O": {"number": 6.325, "median_distance_angstrom": 2.127}}}, "spectrum": {"note": "Near and below the gap it includes the defect states that so fast a quench leaves.", "photon_energy_ev": [4.4, 4.9, 5.4, 5.9, 6.4, 6.9, 7.4, 7.9, 8.4], "epsilon_2": [0.0, 0.0, 0.047, 0.331, 1.123, 2.244, 3.268, 4.047, 4.487]}, "notes_on_the_results": {"remarks": ["1 of the 6 melts showed Bragg peaks at first, and ended amorphous only when cooled again, faster.", "Cell 4 gave no elastic constants. They came out unstable, which this method's noise can cause.", "HSE06's highest filled and lowest empty levels at Γ, which may be a defect's, lie 5.17, 5.32, 5.36, 5.23 eV apart in the cells. It puts the six levels on each side of the gap 1.15 eV further apart, on average, than r²SCAN does.", "Tauc's line is fitted to the cells' mean r²SCAN spectrum of independent electrons, raised by that much, where α is 30,000 to 200,000 cm⁻¹. α first reaches 10,000 cm⁻¹ at 5.55 eV and 100,000 cm⁻¹ at 6.25 eV.", "The cells' own indices are 2.023, 1.991, 1.988, 2.035, and those cells' mean density is 6.969 g/cm³."]}, "run_times": ["melt and quench on the learned potential PET-MAD-S 1.6 (with VASP's single points, to correct its pressure), 6 runs (96 to 99 atoms): 6,308 to 9,882 s each on 4 vCPUs (AMD EPYC).", "r²SCAN+rVV10 relaxation in VASP, 6 runs (96 to 99 atoms): 237 to 405 s each on 16 vCPUs (AMD EPYC, Intel Xeon).", "r²SCAN response to a field in VASP, 4 runs (96 to 99 atoms): 937 to 2,702 s each on 16 vCPUs (AMD EPYC, Intel Xeon).", "r²SCAN+rVV10 force constants in VASP, 4 runs (96 to 99 atoms): 462 to 697 s each on 16 vCPUs (AMD EPYC, Intel Xeon).", "r²SCAN+rVV10 elastic constants in VASP, 5 runs (96 to 99 atoms): 731 to 1,591 s each on 16 vCPUs (AMD EPYC, Intel Xeon).", "HSE06 levels in VASP, 4 runs (96 to 99 atoms): 144 to 219 s each on 16 vCPUs (AMD EPYC, Intel Xeon).", "r²SCAN optical spectrum in VASP, 4 runs (96 to 99 atoms): 452 to 960 s each on 16 vCPUs (AMD EPYC).", "r²SCAN+rVV10 elastic constants in VASP, with no result: 1,300 s on 16 vCPUs (AMD EPYC)."]}